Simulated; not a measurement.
{"formula": "AgAsS2", "space_group": "R-3", "property": "shifts of the vibrations at Γ with pressure", "method": {"name": "harmonic modes at Γ, from force constants by perturbation theory in r²SCAN, in cells with 2% less and more volume, with the shape and atoms relaxed", "program": "The DFT code, with our own scripts for the modes and their slopes", "known_error": "In our tests on 14 insulators without moments, half of 62 measured slopes, all under 10 cm⁻¹ per GPa, were met within 0.4, and nine in ten within 1.1."}, "notes": ["A Grüneisen parameter is −d ln ν/d ln V, and a slope is that times the frequency over the bulk modulus, both at zero pressure and 0 K.", "Under 50 cm⁻¹ neither a Grüneisen parameter nor a slope counts as a value, since a small error in the forces can change them much.", "In our tests, two codes' Grüneisen parameters differed by up to 0.15 for lines above 170 cm⁻¹, and mostly by up to 0.4 for those from 90 to 150, and none under 90 was compared. For a line near 90 cm⁻¹ that pressure softens fast, they were −5.9 and −4.4.", "Polar modes are taken at their transverse frequencies.", "The remaining notes are on the crystal's structure and ground state.", "r²SCAN puts Cu's and Ag's filled d levels too high, so such a compound's gap is typically 0.6 to 1.1 eV too narrow, and can close."], "values": {"highest_mode_slope_cm-1_per_GPa": 0.8, "highest_mode_gruneisen_parameter": 0.06, "least_gruneisen_parameter_of_modes_from_50_cm-1": -0.04, "modes": [{"frequency_cm-1": 33, "symmetry": "Ag", "allowed_in": "Raman", "gruneisen_parameter": null, "slope_cm-1_per_GPa": null, "kinetic_energy_and_motion": "Ag 76%"}, {"frequency_cm-1": 41, "symmetry": "Eg", "allowed_in": "Raman", "gruneisen_parameter": null, "slope_cm-1_per_GPa": null, "kinetic_energy_and_motion": "Ag 67%, As 18%"}, {"frequency_cm-1": 45, "symmetry": "Eu", "allowed_in": "infrared", "gruneisen_parameter": null, "slope_cm-1_per_GPa": null, "kinetic_energy_and_motion": "Ag 90%"}, {"frequency_cm-1": 45, "symmetry": "Ag", "allowed_in": "Raman", "gruneisen_parameter": null, "slope_cm-1_per_GPa": null, "kinetic_energy_and_motion": "Ag 78%"}, {"frequency_cm-1": 47, "symmetry": "Eg", "allowed_in": "Raman", "gruneisen_parameter": null, "slope_cm-1_per_GPa": null, "kinetic_energy_and_motion": "Ag 85%"}, {"frequency_cm-1": 48, "symmetry": "Ag", "allowed_in": "Raman", "gruneisen_parameter": null, "slope_cm-1_per_GPa": null, "kinetic_energy_and_motion": "Ag 77%"}, {"frequency_cm-1": 49, "symmetry": "Au", "allowed_in": "infrared", "gruneisen_parameter": null, "slope_cm-1_per_GPa": null, "kinetic_energy_and_motion": "Ag 90%"}, {"frequency_cm-1": 60, "symmetry": "Eu", "allowed_in": "infrared", "gruneisen_parameter": 0.6, "slope_cm-1_per_GPa": 1.3, "kinetic_energy_and_motion": "Ag 81%"}, {"frequency_cm-1": 62, "symmetry": "Eg", "allowed_in": "Raman", "gruneisen_parameter": 1.1, "slope_cm-1_per_GPa": 2.4, "kinetic_energy_and_motion": "Ag 73%, As 18%"}, {"frequency_cm-1": 65, "symmetry": "Au", "allowed_in": "infrared", "gruneisen_parameter": 0.6, "slope_cm-1_per_GPa": 1.5, "kinetic_energy_and_motion": "Ag 78%"}, {"frequency_cm-1": 73, "symmetry": "Eu", "allowed_in": "infrared", "gruneisen_parameter": 1.0, "slope_cm-1_per_GPa": 2.6, "kinetic_energy_and_motion": "Ag 53%, As 30%, S 17%"}, {"frequency_cm-1": 83, "symmetry": "Ag", "allowed_in": "Raman", "gruneisen_parameter": 1.4, "slope_cm-1_per_GPa": 4.2, "kinetic_energy_and_motion": "Ag 45%, As 38%, S 17%"}, {"frequency_cm-1": 84, "symmetry": "Eg", "allowed_in": "Raman", "gruneisen_parameter": 1.0, "slope_cm-1_per_GPa": 3.1, "kinetic_energy_and_motion": "As 43%, Ag 29%, S 28%"}, {"frequency_cm-1": 87, "symmetry": "Au", "allowed_in": "infrared", "gruneisen_parameter": 1.1, "slope_cm-1_per_GPa": 3.6, "kinetic_energy_and_motion": "As 52%, Ag 25%, S 23%"}, {"frequency_cm-1": 93, "symmetry": "Au", "allowed_in": "infrared", "gruneisen_parameter": 1.3, "slope_cm-1_per_GPa": 4.4, "kinetic_energy_and_motion": "As 42%, Ag 39%, S 19%"}, {"frequency_cm-1": 93, "symmetry": "Eu", "allowed_in": "infrared", "gruneisen_parameter": 0.8, "slope_cm-1_per_GPa": 2.6, "kinetic_energy_and_motion": "As 63%, S 30%; bends As₃S₆ groups"}, {"frequency_cm-1": 98, "symmetry": "Eg", "allowed_in": "Raman", "gruneisen_parameter": 0.7, "slope_cm-1_per_GPa": 2.6, "kinetic_energy_and_motion": "As 58%, S 28%"}, {"frequency_cm-1": 103, "symmetry": "Ag", "allowed_in": "Raman", "gruneisen_parameter": 0.8, "slope_cm-1_per_GPa": 2.9, "kinetic_energy_and_motion": "As 71%, S 19%"}, {"frequency_cm-1": 124, "symmetry": "Eu", "allowed_in": "infrared", "gruneisen_parameter": 1.1, "slope_cm-1_per_GPa": 5.0, "kinetic_energy_and_motion": "As 60%, S 32%"}, {"frequency_cm-1": 128, "symmetry": "Eg", "allowed_in": "Raman", "gruneisen_parameter": 1.3, "slope_cm-1_per_GPa": 5.9, "kinetic_energy_and_motion": "As 62%, S 23%, Ag 15%; bends As₃S₆ groups"}, {"frequency_cm-1": 134, "symmetry": "Ag", "allowed_in": "Raman", "gruneisen_parameter": 1.4, "slope_cm-1_per_GPa": 6.8, "kinetic_energy_and_motion": "As 67%, S 33%; bends As₃S₆ groups"}, {"frequency_cm-1": 134, "symmetry": "Au", "allowed_in": "infrared", "gruneisen_parameter": 1.1, "slope_cm-1_per_GPa": 5.1, "kinetic_energy_and_motion": "As 59%, S 23%, Ag 19%; bends As₃S₆ groups"}, {"frequency_cm-1": 165, "symmetry": "Eg", "allowed_in": "Raman", "gruneisen_parameter": 1.4, "slope_cm-1_per_GPa": 8.5, "kinetic_energy_and_motion": "S 88%; bends As₃S₆ groups"}, {"frequency_cm-1": 168, "symmetry": "Eu", "allowed_in": "infrared", "gruneisen_parameter": 1.5, "slope_cm-1_per_GPa": 9.2, "kinetic_energy_and_motion": "S 86%; bends As₃S₆ groups"}, {"frequency_cm-1": 176, "symmetry": "Au", "allowed_in": "infrared", "gruneisen_parameter": 0.97, "slope_cm-1_per_GPa": 6.2, "kinetic_energy_and_motion": "S 86%; bends As₃S₆ groups"}, {"frequency_cm-1": 184, "symmetry": "Ag", "allowed_in": "Raman", "gruneisen_parameter": 1.37, "slope_cm-1_per_GPa": 9.1, "kinetic_energy_and_motion": "S 88%; bends As₃S₆ groups"}, {"frequency_cm-1": 184, "symmetry": "Eg", "allowed_in": "Raman", "gruneisen_parameter": 1.88, "slope_cm-1_per_GPa": 12.5, "kinetic_energy_and_motion": "S 88%; bends As₃S₆ groups"}, {"frequency_cm-1": 187, "symmetry": "Eu", "allowed_in": "infrared", "gruneisen_parameter": 0.93, "slope_cm-1_per_GPa": 6.3, "kinetic_energy_and_motion": "S 85%; bends As₃S₆ groups"}, {"frequency_cm-1": 201, "symmetry": "Eu", "allowed_in": "infrared", "gruneisen_parameter": 1.24, "slope_cm-1_per_GPa": 9.0, "kinetic_energy_and_motion": "S 83%; bends As₃S₆ groups"}, {"frequency_cm-1": 204, "symmetry": "Au", "allowed_in": "infrared", "gruneisen_parameter": 0.91, "slope_cm-1_per_GPa": 6.7, "kinetic_energy_and_motion": "S 87%; bends As₃S₆ groups"}, {"frequency_cm-1": 211, "symmetry": "Eg", "allowed_in": "Raman", "gruneisen_parameter": 0.8, "slope_cm-1_per_GPa": 6.1, "kinetic_energy_and_motion": "S 89%; bends As₃S₆ groups"}, {"frequency_cm-1": 213, "symmetry": "Ag", "allowed_in": "Raman", "gruneisen_parameter": 1.68, "slope_cm-1_per_GPa": 12.9, "kinetic_energy_and_motion": "S 87%; bends As₃S₆ groups"}, {"frequency_cm-1": 237, "symmetry": "Ag", "allowed_in": "Raman", "gruneisen_parameter": 0.99, "slope_cm-1_per_GPa": 8.4, "kinetic_energy_and_motion": "S 93%; bends As₃S₆ groups"}, {"frequency_cm-1": 237, "symmetry": "Au", "allowed_in": "infrared", "gruneisen_parameter": 0.94, "slope_cm-1_per_GPa": 8.1, "kinetic_energy_and_motion": "S 91%; bends As₃S₆ groups"}, {"frequency_cm-1": 270, "symmetry": "Ag", "allowed_in": "Raman", "gruneisen_parameter": 0.53, "slope_cm-1_per_GPa": 5.2, "kinetic_energy_and_motion": "S 80%, As 20%; stretches As–S antisymmetrically"}, {"frequency_cm-1": 276, "symmetry": "Au", "allowed_in": "infrared", "gruneisen_parameter": 0.63, "slope_cm-1_per_GPa": 6.3, "kinetic_energy_and_motion": "S 83%, As 17%; stretches As–S antisymmetrically"}, {"frequency_cm-1": 303, "symmetry": "Eu", "allowed_in": "infrared", "gruneisen_parameter": 0.33, "slope_cm-1_per_GPa": 3.6, "kinetic_energy_and_motion": "S 78%, As 21%; stretches As–S"}, {"frequency_cm-1": 305, "symmetry": "Eg", "allowed_in": "Raman", "gruneisen_parameter": 0.33, "slope_cm-1_per_GPa": 3.7, "kinetic_energy_and_motion": "S 76%, As 24%; stretches As–S"}, {"frequency_cm-1": 348, "symmetry": "Eu", "allowed_in": "infrared", "gruneisen_parameter": 0.19, "slope_cm-1_per_GPa": 2.4, "kinetic_energy_and_motion": "S 71%, As 29%; stretches As–S"}, {"frequency_cm-1": 349, "symmetry": "Eg", "allowed_in": "Raman", "gruneisen_parameter": 0.21, "slope_cm-1_per_GPa": 2.6, "kinetic_energy_and_motion": "S 73%, As 27%; stretches As–S"}, {"frequency_cm-1": 355, "symmetry": "Ag", "allowed_in": "Raman", "gruneisen_parameter": 0.29, "slope_cm-1_per_GPa": 3.7, "kinetic_energy_and_motion": "S 78%, As 22%; stretches As–S symmetrically"}, {"frequency_cm-1": 355, "symmetry": "Au", "allowed_in": "infrared", "gruneisen_parameter": 0.28, "slope_cm-1_per_GPa": 3.6, "kinetic_energy_and_motion": "S 76%, As 24%; stretches As–S symmetrically"}, {"frequency_cm-1": 373, "symmetry": "Ag", "allowed_in": "Raman", "gruneisen_parameter": -0.03, "slope_cm-1_per_GPa": -0.5, "kinetic_energy_and_motion": "S 71%, As 29%; stretches As–S"}, {"frequency_cm-1": 378, "symmetry": "Au", "allowed_in": "infrared", "gruneisen_parameter": -0.04, "slope_cm-1_per_GPa": -0.5, "kinetic_energy_and_motion": "S 71%, As 29%; stretches As–S"}, {"frequency_cm-1": 381, "symmetry": "Eg", "allowed_in": "Raman", "gruneisen_parameter": 0.06, "slope_cm-1_per_GPa": 0.8, "kinetic_energy_and_motion": "S 77%, As 23%; stretches As–S"}, {"frequency_cm-1": 386, "symmetry": "Eu", "allowed_in": "infrared", "gruneisen_parameter": 0.06, "slope_cm-1_per_GPa": 0.8, "kinetic_energy_and_motion": "S 76%, As 24%; stretches As–S"}], "bulk_modulus_GPa": 28, "percent_change_of_axes_for_1_percent_of_volume": {"a": 0.02, "c": 0.95}}, "structure": {"cell": {"a": 13.924, "c": 9.473}, "sites": [["Ag", "18f", -0.0013, 0.4144, 0.1805], ["As", "18f", 0.0443, 0.8801, 0.7995], ["S", "18f", 0.0244, 0.5839, 0.329], ["S", "18f", 0.0424, 0.8811, 0.3161]], "relaxed_in": "r²SCAN", "starting_structure": "a measured one from the Crystallography Open Database"}, "ground_state": {"method": "r²SCAN", "program": "dft", "energy_above_hull_meV_per_atom": 0, "magnetic_order": "none"}, "notes_on_the_results": {"notes": ["A separate calculation of its harmonic spectrum, by frozen waves, found no imaginary mode at its own wavevectors."]}, "run_times": {"this_property": ["r²SCAN relaxation in a fixed cell, 5 runs (24 atoms, 100 k-points): from 24 s (4 steps) to 35 s (5 steps) on 16 vCPUs (AMD EPYC), summing to 2.6 min.", "r²SCAN DFPT Γ-point phonons with their ground state, 3 runs (24 atoms, 28 k-points): 57 s to 1.7 min each on 16 vCPUs, summing to 3.7 min.", "Together these used 1.7 vCPU-hours."]}}